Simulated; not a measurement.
{"formula": "Cu3Al2(SeO3)6", "space_group": "P2_1/c", "property": "electric field gradients and quadrupole couplings", "method": {"name": "r²SCAN+U (U = 3 eV on Cu)", "program": "dft", "known_error": "In our tests on 74 crystals, none a known magnet or with a U, 83 quadrupole couplings lay typically 10% from the measured ones, but small ones can be far off, and in four salts with nearly degenerate d orbitals Fe's Mössbauer splittings were mostly 1.6 to 3 times too large."}, "notes": ["The gradients are for atoms at rest. Vzz is the tensor's principal value of largest size. A coupling is the size of eQVzz/h, for the isotope's tabulated quadrupole moment Q (Stone, IAEA, INDC(NDS)-0833, 2021). A site's number counts its element's sites in the structure's order.", "The gradients are those of the magnetic state, whose order, uneven filling of the orbitals or slight distortion can give a site a gradient or an asymmetry that the structure's symmetry forbids. Where it makes a site's atoms differ, the largest is given. An NQR line leaves out the hyperfine field of that order, which would split it.", "The remaining notes are on the crystal's structure and ground state.", "In our tests on ten oxides and oxychlorides of divalent Cu, the gap in r²SCAN with a U missed measured ones by 0.4 eV on average, and was from 1.0 too narrow to 0.4 too wide.", "r²SCAN+U can choose the wrong magnetic order, or give one to a crystal that really has none."], "caution": "Some of these results are doubtful; see the notes after them.", "values": {"sites": {"Cu1": {"Vzz_1e21_V_per_m2": -17.8, "asymmetry": 0.3, "Vzz_axis": "at 86° to its shortest bond (to O)", "isotope": "63Cu", "quadrupole_coupling_size_MHz": 94.6, "highest_NQR_line_MHz": 48.0}, "Cu2": {"Vzz_1e21_V_per_m2": -17.0, "asymmetry": 0.93, "Vzz_axis": "at 81° to its shortest bond (to O)", "isotope": "63Cu", "quadrupole_coupling_size_MHz": 90.6, "highest_NQR_line_MHz": 51.5}, "Al": {"Vzz_1e21_V_per_m2": 1.05, "asymmetry": 0.09, "isotope": "27Al", "quadrupole_coupling_size_MHz": 3.73, "highest_NQR_line_MHz": 1.12}, "Se1": {"Vzz_1e21_V_per_m2": -36.1, "asymmetry": 0.18}, "Se2": {"Vzz_1e21_V_per_m2": -35.7, "asymmetry": 0.23}, "Se3": {"Vzz_1e21_V_per_m2": -34.4, "asymmetry": 0.02}, "O1": {"Vzz_1e21_V_per_m2": 12.3, "asymmetry": 0.83, "isotope": "17O", "quadrupole_coupling_size_MHz": 7.63, "highest_NQR_line_MHz": 2.08}, "O2": {"Vzz_1e21_V_per_m2": 12.0, "asymmetry": 0.51, "isotope": "17O", "quadrupole_coupling_size_MHz": 7.42, "highest_NQR_line_MHz": 2.13}, "O3": {"Vzz_1e21_V_per_m2": 14.1, "asymmetry": 0.47, "isotope": "17O", "quadrupole_coupling_size_MHz": 8.76, "highest_NQR_line_MHz": 2.52}, "O4": {"Vzz_1e21_V_per_m2": 13.8, "asymmetry": 0.16, "isotope": "17O", "quadrupole_coupling_size_MHz": 8.53, "highest_NQR_line_MHz": 2.55}, "O5": {"Vzz_1e21_V_per_m2": 14.6, "asymmetry": 0.18, "isotope": "17O", "quadrupole_coupling_size_MHz": 9.01, "highest_NQR_line_MHz": 2.69}, "O6": {"Vzz_1e21_V_per_m2": 13.0, "asymmetry": 0.73, "isotope": "17O", "quadrupole_coupling_size_MHz": 8.04, "highest_NQR_line_MHz": 2.22}, "O7": {"Vzz_1e21_V_per_m2": 14.1, "asymmetry": 0.16, "isotope": "17O", "quadrupole_coupling_size_MHz": 8.75, "highest_NQR_line_MHz": 2.61}, "O8": {"Vzz_1e21_V_per_m2": 14.5, "asymmetry": 0.19, "isotope": "17O", "quadrupole_coupling_size_MHz": 8.95, "highest_NQR_line_MHz": 2.66}, "O9": {"Vzz_1e21_V_per_m2": 13.9, "asymmetry": 0.24, "isotope": "17O", "quadrupole_coupling_size_MHz": 8.6, "highest_NQR_line_MHz": 2.55}}}, "structure": {"cell": {"a": 12.135, "b": 8.129, "c": 7.571, "beta": 96.08}, "sites": [["Cu", "2a", 0, 0, 0], ["Cu", "4e", 0.1226, 0.1186, 0.3727], ["Al", "4e", 0.3261, 0.5054, 0.1362], ["Se", "4e", 0.1077, 0.6868, 0.1881], ["Se", "4e", 0.2896, 0.0986, 0.0512], ["Se", "4e", 0.4567, 0.7013, 0.8705], ["O", "4e", -0.0005, 0.2357, 0.9608], ["O", "4e", 0.0178, 0.5316, 0.2418], ["O", "4e", 0.1788, 0.0327, 0.1496], ["O", "4e", 0.1821, 0.5934, 0.04], ["O", "4e", 0.2506, 0.0249, 0.845], ["O", "4e", 0.2539, 0.1941, 0.5183], ["O", "4e", 0.3687, 0.7224, 0.2003], ["O", "4e", 0.3834, 0.5319, 0.9194], ["O", "4e", 0.446, 0.1099, 0.7466]], "relaxed_in": "r²SCAN+U (U = 3 eV on Cu)", "starting_structure": "a guess, made by putting other elements into another crystal's structure, and relaxing or resizing it with learned potentials"}, "ground_state": {"method": "r²SCAN+U", "program": "dft", "energy_above_hull_meV_per_atom": 0, "magnetic_order": "antiferromagnetic"}, "notes_on_the_results": {"notes": ["By Löwdin's projections, Cu1's d orbitals hold 9.24 electrons, and dxy + dx²−y² − (dxz + dyz)/2 − dz² is −0.67, with z along the axis of Vzz; Cu2's d orbitals hold 9.26 electrons, and dxy + dx²−y² − (dxz + dyz)/2 − dz² is −0.61, with z along the axis of Vzz. These counts move charge from anions to cations, so they compare only between sites with like neighbours, and to about 0.03 electron. A positive imbalance makes Vzz more positive, but uneven p orbitals, which aren't counted, often outweigh it.", "Where the asymmetry is near 1, Vzz's sign and axis say little.", "The remaining notes are on the crystal's structure and ground state.", "The electrons with a U may settle in several states, and this is the lowest that a search found in this cell."]}, "run_times": {"this_property": ["r²SCAN+U single point with electric field gradients (58 atoms, 60 k-points, spin-polarised): 5.7 min on 16 vCPUs (Intel Xeon).", "r²SCAN+U single point (58 atoms, 60 k-points, spin-polarised): 8.1 min on 16 vCPUs (Intel Xeon).", "Together these used 3.7 vCPU-hours."]}}